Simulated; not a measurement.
{"formula": "TiAs2O7", "space_group": "C2/c", "property": "Bader charges", "method": {"name": "r²SCAN, with Bader's analysis of the density", "program": "our DFT code", "known_error": "In our tests on over 100 crystals, our DFT code's and VASP's mean charges of an element differed by 0.01 e in the median, and by about 0.3 e at most, in perchlorates, where our DFT code's match a calculation with all the electrons."}, "notes": ["A Bader charge is not an oxidation state: in a salt it's usually smaller, and in an alloy it also counts how the atoms share the space.", "Our own script averages the atoms' charges, and gives any maximum of the density on a bond between two like atoms of a non-metal or metalloid to those atoms.", "The remaining notes are on the crystal's structure and ground state.", "In a wide-gap oxide of Ti, V, Nb, Ta, Mo or W, the gap in r²SCAN is typically 0 to 15% below the measured edge of absorption, by our tests."], "values": {"mean_charges_e": {"Ti": 2.45, "As": 2.91, "O": -1.18}, "mean_basin_volumes_Å3": {"Ti": 6.8, "As": 7.5, "O": 14.9}}, "structure": {"cell": {"a": 6.903, "b": 7.972, "c": 9.46, "beta": 103.97}, "sites": [["Ti", "4a", 0, 0, 0], ["As", "8f", 0.1945, 0.3665, 0.1988], ["O", "4e", 0, 0.4716, 0.25], ["O", "8f", 0.1061, 0.1817, 0.13], ["O", "8f", 0.1296, 0.1607, 0.6466], ["O", "8f", 0.2407, 0.0084, 0.9227]], "relaxed_in": "r²SCAN", "starting_structure": "a measured one from the Crystallography Open Database"}, "ground_state": {"method": "r²SCAN", "program": "our DFT code", "energy_above_hull_meV_per_atom": 0, "magnetic_order": "none"}, "run_times": {"this_property": ["Our DFT code, r²SCAN single point with Bader charges (20 atoms, 144 k-points): 10 s on 16 vCPUs (Intel Xeon)."]}}